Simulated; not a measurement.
{"formula": "BaCrSn2F8", "space_group": "P-1", "property": "magnetic ground state among collinear orders", "method": {"name": "r²SCAN+U+rVV10 (U = 1 eV on Cr)", "program": "dft", "known_error": "On oxides and halides with a U in our tests, it told rightly whether a magnet has a net moment or is an antiferromagnet in 158 of 184, missed measured ordered moments by 0.3 μB on average, and gave an order to 10 of 11 that really have none. Its competing phases and elements may have used one too. Put on one zero, their energies agreed within 0.13 meV per atom in nine of ten, but about one magnetic run in fifty ended in another state."}, "notes": ["The moments are spins alone, and a site's is that within a sphere whose radius is about 0.4 of its atom's shortest bond.", "The values with spin–orbit coupling rest on a further run, with no atom moved and the spins started along c. All the others leave it out.", "In our tests on five chlorides and bromides, the gap in r²SCAN with a U was up to 1.5 eV too narrow. We have tested no fluoride, whose gap may be several eV too narrow."], "caution": "Some of these results are doubtful; see the notes after them.", "values": {"magnetic_order": "antiferromagnetic", "kind_of_order_is_decided_in_this_method": true, "net_moment_μB_per_formula_unit": 0.0, "site_moments_μB": {"Cr": [2.97, -2.97]}, "with_spin_orbit": {"sizes_of_spin_moments_μB": {"Cr": 2.97}}, "without_it_on_the_same_k_points": {"sizes_of_spin_moments_μB": {"Cr": 2.97}}, "list_of_orders": [{"order": "the ground state's order (spins opposed in all of the Cr–Cr pairs at 4.20 Å, none at 6.33 Å and all at 7.14 Å)", "energy_meV_per_magnetic_atom": -1.1}, {"order": "spins opposed in all of the Cr–Cr pairs at 4.20 Å, none at 6.33 Å and none at 7.14 Å", "energy_meV_per_magnetic_atom": -1.1}, {"order": "spins opposed in all of the Cr–Cr pairs at 4.20 Å, all at 6.33 Å and all at 7.14 Å", "energy_meV_per_magnetic_atom": -0.4}, {"order": "spins opposed in all of the Cr–Cr pairs at 4.20 Å, all at 6.33 Å and none at 7.14 Å", "energy_meV_per_magnetic_atom": -0.4}, {"order": "parallel spins", "energy_meV_per_magnetic_atom": 0}]}, "structure": {"cell": {"a": 4.199, "b": 6.333, "c": 7.556, "alpha": 79.88, "beta": 68.04, "gamma": 87.25}, "sites": [["Ba", "1a", 0, 0, 0], ["Cr", "1b", 0, 0, 0.5], ["Sn", "2i", 0.3545, 0.4952, 0.2651], ["F", "2i", 0.2227, 0.8522, 0.6679], ["F", "2i", 0.1153, 0.404, 0.8117], ["F", "2i", 0.2984, 0.8655, 0.2792], ["F", "2i", 0.5243, 0.7009, -0.0297]], "relaxed_in": "r²SCAN+U+rVV10 (U = 1 eV on Cr)", "starting_structure": "a calculated one from the Alexandria database"}, "ground_state": {"method": "r²SCAN+U+rVV10", "program": "dft", "energy_above_hull_meV_per_atom": 72}, "notes_on_the_results": {"notes": ["By their coarse meshes of k-points, the list's energies can be several meV off.", "The crystal's relaxation moved far from the starting structure.", "The crystal's strongest bonds, judged by their lengths, formed layers before its relaxation, and now form a three-dimensional network.", "Spins are opposed in all of the Cr–Cr pairs at 4.20 Å. The spins form alternating (100) layers, 3.9 Å apart.", "This is the lowest state found from 13 collinear starts. The list's distances and energies, per Cr, are from rougher runs with fewer k-points, on the structure relaxed from parallel spins. With the full k-points, and relaxed only where that promised a gain, this state lies 1.1 meV per Cr below parallel spins. Relaxing this order promised next to no gain, so its structure is the one to which the parallel start relaxed. The list leaves out further states, from 0.0 up.", "The electrons with a U may settle in several states, and this is the lowest that a search found in this cell."]}}